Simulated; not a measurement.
{"formula": "Yb(CH3ON)2(HCO2)3", "space_group": "C2", "property": "band gap", "method": {"name": "HSE06, without phonons or spin–orbit coupling", "program": "dft", "known_error": "We have no test on such magnets, and in our tests on 44 magnetic insulators of 3d metals HSE06 missed the measured gap by 0.7 eV on average."}, "notes": ["Spin–orbit coupling, which is left out, splits a partly filled f shell, and may change this gap markedly.", "Coordinates of k are in the reciprocal axes of the conventional cell.", "The remaining notes are on the crystal's structure and ground state.", "Another structure of this formula may hold other molecules, as an isomer does, and then isn't a form of the same compound.", "r²SCAN binds trivalent Yb too weakly, by about 0.6 eV for each Yb atom beyond its usual error, and divalent YbCl₂ by 0.4, in our tests against measurement. It also puts Yb's filled 4f levels too high, which narrows the gap of a compound of divalent Yb or closes it.", "r²SCAN can choose the wrong magnetic order, or give one to a crystal that really has none."], "caution": "The crystal's structure or ground state is in some doubt; see the notes after the results.", "structure": {"cell": {"a": 11.187, "b": 7.054, "c": 6.477, "beta": 108.84}, "sites": [["N", "4c", 0.1513, 0, 0.9656], ["H", "2a", 0, 0.3983, 0], ["H", "4c", 0.0088, 0.0279, 0.6802], ["H", "4c", 0.1248, 0.8628, 0.9671], ["H", "4c", 0.1884, 0.8394, 0.3771], ["H", "4c", 0.2212, 0.0567, 0.0934], ["Yb", "2b", 0, 0.4819, 0.5], ["C", "2a", 0, 0.553, 0], ["C", "4c", 0.0874, 0.1032, 0.7976], ["C", "4c", 0.239, 0.7748, 0.5363], ["O", "4c", 0.0047, 0.6368, 0.8307], ["O", "4c", 0.111, 0.2718, 0.7687], ["O", "4c", 0.1473, 0.3133, 0.3742], ["O", "4c", 0.1758, 0.6655, 0.6162]], "relaxed_in": "r²SCAN", "starting_structure": "a measured one from the Crystallography Open Database"}, "values": {"band_gap_eV": 4.45, "gap_type": "direct", "valence_top_at": "zone-boundary point k = (1, 0, −0.5)", "conduction_bottom_at": "zone-boundary point k = (1, 0, −0.5)", "least_direct_gap_eV": 4.45, "band_gap_with_spin_orbit_eV": null}, "ground_state": {"method": "r²SCAN", "program": "dft", "energy_above_hull_meV_per_atom": 120, "band_gap_eV": 0.88, "band_gap_with_spin_orbit_eV": 0.77, "magnetic_order": "ferromagnetic", "kind_of_order_is_decided_in_this_method": false}, "notes_on_the_results": {"notes": ["Both edges belong to the minority spin.", "The conduction bands are as low at the zone-boundary point k = (1, 0, 0), to within 0.01 eV.", "HSE06 with spin–orbit coupling isn't set up here for magnets. The change that the coupling makes in r²SCAN would leave a gap of 4.34 eV, but what it does to this partly filled shell there needn't hold in HSE06.", "The remaining notes are on the crystal's structure and ground state.", "Another structure of this formula, a measured one (COD 1562665) in space group C222_1, lies 7 meV per atom below the crystal.", "The magnetic order is undecided, since the lowest states are too close to rank with confidence."]}, "run_times": {"this_property": ["HSE06 single point with band energies (25 atoms, 36 k-points, bands at 4 k-points, spin-polarised): 6.2 min on 16 vCPUs (AMD EPYC)."]}}